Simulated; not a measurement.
{"formula": "PbInBrF2", "space_group": "P2_1/m", "property": "refractive index and optical absorption", "method": {"name": "r²SCAN+rVV10 by independent particles, moved to HSE06's gap, without excitons, local fields, phonons or spin–orbit coupling", "program": "dft", "known_error": "In our tests on 54 crystals with direct gaps over 1.2 eV, it missed the refractive index measured below the gap by 3% on average, while Abbe numbers were about a quarter too high, and absorption near the edge was often only half the measured."}, "notes": ["If p, d or f levels of Pb form a band edge, spin–orbit coupling mixes them, which can brighten a weak or forbidden transition, though not one that parity forbids, and can shrink the spread between polarisations.", "The onsets share the error of HSE06's gap. In our tests on ten halides of Tl or Pb, HSE06 without spin–orbit coupling missed the measured gap by 0.3 eV on average, either way.", "In our tests on five halides of Tl or Pb, HSE06's gap with the coupling was 0.4 to 1.0 eV narrower than the measured one.", "Coordinates of k are in the reciprocal axes of the conventional cell.", "The remaining notes are on the crystal's structure and ground state.", "Without spin–orbit coupling, the gap in r²SCAN+rVV10 of a halide of Tl or Pb is typically about 10% too narrow.", "With spin–orbit coupling a gap in r²SCAN+rVV10 is usually too narrow, so it needn't be nearer the real one than the gap without."], "caution": "Some of these results are doubtful; see the notes after them.", "structure": {"cell": {"a": 7.187, "b": 4.093, "c": 8.608, "beta": 106.62}, "sites": [["Pb", "2e", 0.1922, 0.25, 0.4212], ["In", "2e", 0.2094, 0.25, 0.9358], ["Br", "2e", 0.582, 0.25, 0.3247], ["F", "2e", 0.0114, 0.25, 0.1283], ["F", "2e", 1.0078, 0.25, 0.6254]], "relaxed_in": "r²SCAN+rVV10", "starting_structure": "a calculated one from the Alexandria database"}, "values": {"refractive_index_at_long_wavelengths": 2.1, "electronic_permittivity": 4.41, "refractive_index_at_589_nm": 2.21, "refractive_index_at_589_nm_by_polarisation": {"at 18° from a": 2.19, "along b": 2.21, "at 34° from c": 2.25}, "birefringence_at_long_wavelengths": 0.045, "birefringence_at_589_nm": 0.06, "abbe_number": 12, "onset_of_direct_absorption_at_1_per_μm_eV": 3.37, "onset_above_band_gap_eV": 0.16, "onset_of_direct_absorption_at_10_per_μm_eV": 3.6, "direct_absorption_at_589_nm_per_μm": 0, "efficiency_of_an_ideal_solar_cell_0.5_μm_thick_by_direct_absorption_percent": 1.8}, "ground_state": {"method": "r²SCAN+rVV10", "program": "dft", "energy_above_hull_meV_per_atom": 96, "magnetic_order": "none"}, "notes_on_the_results": {"notes": ["Every transition is moved up by 0.55 eV, which makes the least direct gap 3.34 eV, as in HSE06. The band gap in HSE06 is 3.21 eV, and without phonons nothing is absorbed between the two.", "The transition across r²SCAN+rVV10's least direct gap, at a point near k = (0.5, 0.45, 0), is weak: its Kane energy 2|p|²/m is 0.41 eV, as a mean over polarisations. The first transition at that point whose mean Kane energy is 1 eV or more lies 0.14 eV higher.", "Some polarisation reaches 1 per μm at 3.34 eV, and at 3.49 eV all of them do, a spread of 0.15 eV. The first polarisation lies along b and the last at 19° from a, 90° apart.", "Up to 10 eV, the mean ε₂, smoothed by 0.1 eV, has peaks of 4.7 at 4.3 eV, 6.4 at 6.1 eV and 5.6 at 7.2 eV.", "Spin–orbit coupling, which is left out, narrows the least direct gap by 0.25 eV, and may move the onsets by as much."]}, "run_times": {"this_property": ["HSE06 single point with band energies (10 atoms, 50 k-points, bands at 9 k-points): 27 s on 16 vCPUs (Intel Xeon).", "r²SCAN+rVV10 single point with independent-particle optics (10 atoms, 72 k-points, 36-point k-mesh for the optics, 93 bands, k·p interpolation between the k-points): 59 s on 4 vCPUs (Intel Xeon).", "r²SCAN+rVV10 single point with independent-particle optics (10 atoms, 72 k-points, 1 k-point for the optics, 21 empty bands): 26 s on 4 vCPUs (Intel Xeon).", "Together these used 13 vCPU-minutes."]}}